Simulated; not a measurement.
{"formula": "Mg5CuAu6", "space_group": "Immm", "property": "relaxed structure and formation energy", "method": {"name": "r²SCAN", "program": "dft", "known_error": "On alloys and other crystals with few anions or none in our tests, it missed measured formation enthalpies by 0.05 eV per atom and volumes by 1.5% on average. Its competing phases and elements may have used any of our builds. Put on one zero, their energies agreed within 0.13 meV per atom in nine of ten, but about one magnetic run in fifty ended in another state."}, "notes": ["A learned potential took the relaxation's first steps, and DFT finished it. No distortion of lower symmetry was looked for, except any that an order of spins or orbitals brings, so the crystal may be unstable against one.", "The values with spin–orbit coupling rest on a further run, with no atom moved. All the others leave it out.", "The hull is built from a list of measured and predicted phases of these elements, in the same method. Most of those were relaxed by a learned potential and then loosely by DFT, which in a few left the potential's cell as it was.", "In our tests the cohesive energies of 22 transition metals missed by 0.4 eV per atom on average, and a compound carries its elements' errors in proportion.", "The states at the Fermi level are averaged over about 0.1 eV.", "A label such as Mg1 counts that element's sites, in the structure's order.", "The formation energy is relative to hcp Mg, fcc Cu and fcc Au.", "Our list of phases has no other structure of this formula, so none was compared."], "structure": {"cell": {"a": 4.576, "b": 6.473, "c": 13.708}, "sites": [["Mg", "2a", 0, 0, 0], ["Mg", "4i", 0, 0, 0.329], ["Mg", "4j", 0.5, 0, 0.1659], ["Cu", "2d", 0.5, 0, 0.5], ["Au", "4h", 0, 0.2381, 0.5], ["Au", "8l", 0, 0.2571, 0.1613]], "relaxed_in": "r²SCAN", "before_relaxation": {"source": "a calculated one from the Alexandria database", "space_group": "Immm", "cell": {"a": 4.657, "b": 6.458, "c": 13.969}, "sites": [["Mg", "2a", 0, 0, 0], ["Mg", "4i", 0, 0, 0.3305], ["Mg", "4j", 0.5, 0, 0.1667], ["Cu", "2d", 0.5, 0, 0.5], ["Au", "4h", 0, 0.2418, 0.5], ["Au", "8l", 0, 0.2554, 0.1617]]}}, "values": {"formation_energy_eV_per_atom": -0.515, "energy_above_hull_meV_per_atom": 12, "cohesive_energy_eV_per_atom": 3.26, "band_gap_eV": 0.0, "states_at_fermi_level_per_eV_per_atom": 0.27, "unenhanced_sommerfeld_coefficient_mJ_per_K2_per_mol_of_atoms": 0.62, "density_g_per_cm3": 11.18, "volume_Å3_per_atom": 16.92, "magnetic_order": "none", "formation_energy_with_spin_orbit_eV_per_atom": -0.522, "band_gap_with_spin_orbit_eV": 0.0, "states_at_fermi_level_with_spin_orbit_per_eV_per_atom": 0.27, "dimensions_of_bonding": 3, "is_polar": false, "nearest_neighbours_Å": {"Cu–Au": 2.71, "Mg–Au": 2.77}, "neighbours": {"Mg1": "8 Au (4 at 2.77 and 4 at 2.85 Å), 4 Mg at 3.23 Å and 2 Cu at 3.24 Å", "Mg2": "8 Au (4 at 2.78, 2 at 2.81 and 2 at 2.84 Å) and 4 Mg (2 at 3.20 and 2 at 3.24 Å)", "Mg3": "8 Au (4 at 2.83 and 4 at 2.84 Å) and 6 Mg (2 at 3.20, 2 at 3.23 and 2 at 3.24 Å)", "Cu": "8 Au (4 at 2.71 and 4 at 2.76 Å) and 6 Mg (2 at 3.24 and 4 at 3.28 Å)", "Au1": "2 Cu at 2.76 Å, 6 Mg (2 at 2.81, 2 at 2.84 and 2 at 2.85 Å) and 5 Au (1 at 3.08 and 4 at 3.18 Å)", "Au2": "1 Cu at 2.71 Å, 7 Mg at 2.77 to 2.84 Å and 3 Au (1 at 3.15 and 2 at 3.18 Å)"}, "lowest_mixture_of_other_formulas": [{"formula": "MgAu", "space_group": "Pm-3m", "share_of_atoms": 0.5, "formation_energy_eV_per_atom": -0.61, "structure_is_from": "the Materials Project"}, {"formula": "Mg2Au3", "space_group": "I4/mmm", "share_of_atoms": 0.417, "formation_energy_eV_per_atom": -0.533, "structure_is_from": "Alexandria"}, {"formula": "Cu", "share_of_atoms": 0.083}], "energy_above_that_mixture_meV_per_atom": 12}, "notes_on_the_results": {"notes": ["The relaxed crystal is itself among the listed phases, one from Alexandria.", "No lower state came from starting with parallel spins."]}, "run_times": {"relaxation_and_ground_state": ["The learned potential PET-MAD, first guess at the structure, which DFT may not use (12 atoms): 12 s on 4 vCPUs (Intel Xeon).", "r²SCAN single point, 4 runs (12 atoms): from 11 s (160 k-points, spin-polarised, light settings) to 27 s (160 k-points, light settings) on 4 vCPUs, summing to 81 s.", "r²SCAN single point (12 atoms, 160 k-points, spin-polarised, light settings): 18 s on 16 vCPUs (Intel Xeon).", "r²SCAN relaxation (12 atoms, 192 k-points, 7 steps): 28 s on 4 vCPUs (Intel Xeon 6975P-C).", "r²SCAN relaxation (12 atoms, 480 k-points, 7 steps): 21 s on 16 vCPUs (AMD EPYC).", "r²SCAN single point with band energies (12 atoms, 240 k-points, bands at 193 k-points): 32 s on 4 vCPUs (AMD EPYC 9R45).", "r²SCAN single point with density of states (12 atoms, 135 k-points, 1,080-point k-mesh for the density of states): 37 s on 4 vCPUs (Intel Xeon 6975P-C).", "r²SCAN+SOC single point with density of states (12 atoms, 135 k-points, 1,080-point k-mesh for the density of states): 31 s on 16 vCPUs (AMD EPYC).", "Together these used 31 vCPU-minutes."]}}